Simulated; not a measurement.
{"formula": "Fr2Ag2TiS4", "space_group": "P4_2/mcm", "property": "electric field gradients and quadrupole couplings", "method": {"name": "r²SCAN+rVV10", "program": "dft", "known_error": "In our tests on 74 crystals, 83 quadrupole couplings of various elements lay typically 10% from the measured ones, and within 25% four times in five, though small ones can be far off."}, "notes": ["The gradients are for atoms at rest. Vzz is the tensor's principal value of largest size. A coupling is the size of eQVzz/h, for the isotope's tabulated quadrupole moment Q (Stone, IAEA, INDC(NDS)-0833, 2021).", "We haven't compared a gradient at Fr with measurement, so the known error doesn't cover it.", "The values leave out spin–orbit coupling.", "The remaining notes are on the crystal's structure and ground state.", "Nearly all the compounds of Fr from which the hull is built are copies of like elements' compounds, so a missing competing phase is likelier than usual.", "r²SCAN+rVV10 puts Cu's and Ag's filled d levels too high, so such a compound's gap is typically 0.6 to 1.1 eV too narrow, and can close."], "values": {"sites": {"Fr": {"Vzz_1e21_V_per_m2": -8.28, "asymmetry": 0.62}, "Ag": {"Vzz_1e21_V_per_m2": -4.83, "asymmetry": 0.43}, "Ti": {"Vzz_1e21_V_per_m2": -1.25, "asymmetry": 0.0, "Vzz_axis": "along c", "isotope": "49Ti", "quadrupole_coupling_size_MHz": 7.45, "highest_NQR_line_MHz": 1.6}, "S": {"Vzz_1e21_V_per_m2": 4.55, "asymmetry": 0.56, "isotope": "33S", "quadrupole_coupling_size_MHz": 7.64, "highest_NQR_line_MHz": 4.01}}}, "structure": {"cell": {"a": 6.045, "c": 13.833}, "sites": [["Fr", "4i", 0.2701, 0.2701, 0], ["Ag", "4e", 0, 0.5, 0.25], ["Ti", "2b", 0, 0, 0.25], ["S", "8o", 0.2154, 0.2154, 0.3488]], "relaxed_in": "r²SCAN+rVV10", "starting_structure": "a guess, made by putting other elements into another crystal's structure, with its cell estimated from like compounds, by learned potentials and a fit to DFT's volumes"}, "ground_state": {"method": "r²SCAN+rVV10", "program": "dft", "energy_above_hull_meV_per_atom": 0, "magnetic_order": "none"}, "run_times": {"this_property": ["r²SCAN+rVV10 single point with electric field gradients (18 atoms, 72 k-points): 53 s on 4 vCPUs (Intel Xeon)."]}}